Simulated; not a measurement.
{"formula": "(H3O)BePO4", "space_group": "Pna2_1", "property": "effective masses", "method": {"name": "r²SCAN without spin–orbit coupling or phonons, as the bare bands' conductivity masses, averaged over each edge's carriers at 300 K", "program": "The DFT code and BoltzTraP2 26.3.1", "known_error": "We have no test on bands as narrow as its holes', whose masses depend strongly on the functional, and whose real carriers often hop as small polarons, while in our tests the electrons' masses of 12 semiconductors were 8% off HSE06's."}, "notes": ["A carrier's mass is the harmonic mean over directions.", "The distance to the next band is the least at one k-point, among the states within 0.1 eV of the edge.", "The remaining notes are on the crystal's structure and ground state.", "The gap in r²SCAN is typically 20 to 30% too narrow, by our tests."], "values": {"electron_mass_mₑ": 0.55, "electron_masses_by_direction_mₑ": {"along c": 0.53, "along a": 0.54, "along b": 0.58}, "electron_density_of_states_mass_mₑ": 0.55, "effective_density_of_conduction_states_at_300_K_per_cm3": 1e+19, "conduction_bottom_at": "Γ", "distance_to_the_next_conduction_band_eV": 1.64, "hole_mass_mₑ": 4.1, "hole_masses_by_direction_mₑ": {"along a": 2.1, "along b": 6.6, "along c": 10}, "hole_density_of_states_mass_mₑ": 4.4, "effective_density_of_valence_states_at_300_K_per_cm3": 2.3e+20, "valence_top_at": "Γ", "distance_to_the_next_valence_band_eV": 0.0}, "structure": {"cell": {"a": 8.228, "b": 8.583, "c": 4.915}, "sites": [["Be", "4a", 0.1719, 0.108, 0], ["H", "4a", 0.0479, 0.307, 0.3387], ["H", "4a", 0.0902, 0.6388, 0.0808], ["H", "4a", 0.1159, 0.3922, 0.6167], ["P", "4a", 0.1983, 0.9335, 0.5091], ["O", "4a", 0.0186, 0.9089, 0.5183], ["O", "4a", 0.0226, 0.3213, 0.5331], ["O", "4a", 0.208, 0.2863, 0.0892], ["O", "4a", 0.2431, 0.4835, 0.7201], ["O", "4a", 0.2477, 0.5657, 0.2049]], "relaxed_in": "r²SCAN", "starting_structure": "a calculated one from the Open Quantum Materials Database"}, "ground_state": {"method": "r²SCAN", "program": "dft", "energy_above_hull_meV_per_atom": 12, "magnetic_order": "none"}, "run_times": {"this_property": ["r²SCAN single point with band energies, 5 runs (40 atoms, 24 k-points): from 13 s (bands at 39 k-points) to 53 s (bands at 320 k-points) on 16 vCPUs, summing to 3.3 min.", "BoltzTraP2, band interpolation and Boltzmann transport (40 atoms, 6 bands, 410 irreducible k-points): 3 s on 4 vCPUs (AMD EPYC).", "Together these used 53 vCPU-minutes."]}}